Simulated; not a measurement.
{"formula": "Ag6TaNbTe8", "space_group": "P-4m2", "property": "electric field gradients and quadrupole couplings", "method": {"name": "r²SCAN+rVV10", "program": "dft", "known_error": "In our tests on 74 crystals, 83 quadrupole couplings of various elements lay typically 10% from the measured ones, and within 25% four times in five, though small ones can be far off."}, "notes": ["The gradients are for atoms at rest. Vzz is the tensor's principal value of largest size. A coupling is the size of eQVzz/h, for the isotope's tabulated quadrupole moment Q (Stone, IAEA, INDC(NDS)-0833, 2021). A site's number counts its element's sites in the structure's order.", "Spin–orbit coupling is left out, which can move the gradients at and beside Ta and Te. In our tests it moved some heavy elements' by next to nothing, and Bi's in Bi₂Se₃ by over half.", "The remaining notes are on the crystal's structure and ground state.", "r²SCAN+rVV10 puts Cu's and Ag's filled d levels too high, so such a compound's gap is typically 0.6 to 1.1 eV too narrow, and can close."], "values": {"sites": {"Ag1": {"Vzz_1e21_V_per_m2": -4.15, "asymmetry": 0.0}, "Ag2": {"Vzz_1e21_V_per_m2": -4.13, "asymmetry": 0.0}, "Ag3": {"Vzz_1e21_V_per_m2": -4.12, "asymmetry": 0.05}, "Ta": {"Vzz_1e21_V_per_m2": -0.23, "asymmetry": 0.0, "isotope": "181Ta", "quadrupole_coupling_size_MHz": 17.8, "highest_NQR_line_MHz": 3.8}, "Nb": {"Vzz_1e21_V_per_m2": 0.051, "asymmetry": 0.0, "Vzz_axis": "along c", "isotope": "93Nb", "quadrupole_coupling_size_MHz": 0.391, "highest_NQR_line_MHz": 0.065}, "Te1": {"Vzz_1e21_V_per_m2": -6.28, "asymmetry": 0.02}, "Te2": {"Vzz_1e21_V_per_m2": -6.69, "asymmetry": 0.0}}}, "structure": {"cell": {"a": 8.978, "c": 6.342}, "sites": [["Ag", "1a", 0, 0, 0], ["Ag", "1b", 0.5, 0.5, 0], ["Ag", "4i", 0.2494, 0.2494, 0.5], ["Ta", "1c", 0.5, 0.5, 0.5], ["Nb", "1d", 0, 0, 0.5], ["Te", "4j", 0.2461, 0, 0.2536], ["Te", "4k", 0.2545, 0.5, 0.2548]], "relaxed_in": "r²SCAN+rVV10", "starting_structure": "a guess, made by putting other elements into another crystal's structure, and relaxing or resizing it with learned potentials"}, "ground_state": {"method": "r²SCAN+rVV10", "program": "dft", "energy_above_hull_meV_per_atom": 6, "magnetic_order": "none"}, "notes_on_the_results": {"notes": ["By Löwdin's projections, Nb's d orbitals hold 4.27 electrons, and dxy + dx²−y² − (dxz + dyz)/2 − dz² is 0.00, with z along the axis of Vzz. These counts move charge from anions to cations, so they compare only between sites with like neighbours, and to about 0.03 electron. A positive imbalance makes Vzz more positive, but uneven p orbitals, which aren't counted, often outweigh it."]}, "run_times": {"this_property": ["r²SCAN+rVV10 single point with electric field gradients (16 atoms, 72 k-points): 56 s on 4 vCPUs (AMD EPYC).", "r²SCAN+rVV10 single point (16 atoms, 72 k-points): 69 s on 4 vCPUs (AMD EPYC).", "Together these used 8.3 vCPU-minutes."]}}